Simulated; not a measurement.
{"material": "Zr₂Ni on AlN(10-10)", "family": "contacts to nitride semiconductors", "design": {"semiconductor": "AlN", "face": "(10-10)", "contact": "Zr2Ni"}, "name": "Zr₂Ni on AlN(10-10)", "semiconductor": "AlN", "semiconductor_face": "(10-10)", "contact": "Zr2Ni", "contact_structure": "relaxed from COD 1539772", "contact_space_group": "I4/mcm", "spin": "none, so any magnetic order is left out", "terminating_element": null, "segregated_element": null, "method": "Periodic cells of alternating semiconductor and contact, each with two interfaces and its own orientation of the contact, which takes the strain. The learned potential PET-MAD chose each cell's endings and arrangement. Our DFT code then relaxed all but the semiconductor's middle in r²SCAN (PAW, 480 eV). A barrier joins r²SCAN's Fermi level to the bulk's HSE06 band edges through the electrostatic potential in that middle, with spin–orbit coupling in the valence edge. It and the interface energy are means of the cell's two interfaces. The interface energy is against the bulk semiconductor and the strained contact, whose strain energy is the learned potential's, at the chemical potentials given, which are in the middle of any range that is left free, and against the pure element for any added atoms. That with no reservoir has each cell at the potentials that favour it least, of those that the two crystals allow. A relaxation has settled once its forces are under 0.12 eV/Å and the next step promises under 0.03 eV, or once they are under 0.35 eV/Å and two steps have gained under 0.03 eV.", "check_against_measurements": {"summary": "This method failed its comparison with measurements on such contacts. Against published electron barriers of 13 contacts on GaN and AlN, it was 1.16 eV off (root mean square), though studies of n-type and p-type layers differ by more than that among themselves. Within one study, the difference between two contacts was 1.00 eV off, which is worse than the 0.42 eV of predicting none. AlGaN₂, BN, most compounds and interface energies are unchecked. That comparison came before the search was made to favour stoichiometric faces, and a rerun of most of its cases was still worse than predicting none. The calculated gaps of GaN and AlN are 3.15 and 5.61 eV, against a measured 3.43 (Liu et al., MRS Proceedings) and 6.02 (Physical Review B 82, 075208, 2010). So these values are this method's, and aren't known to be a real contact's.", "properties": {}}, "notes": ["every interface is clean and at 0 K; the search lets the outer 3 to 4 Å of each crystal mix, which for a reactive metal can take up most or all of the contact, as that may be only 11 Å thick", "the search is short and can miss the lowest arrangement, and the barriers have no image lowering or band bending", "the k-mesh is shifted to leave out the zone's centre, so states at a band's very edge aren't sampled; a negative barrier means that the Fermi level lies in the band, and its size is rough", "VASP supplied the band edges' small steps from the k-mesh to the true extrema, and the spin–orbit shift", "in choosing the cells, any more or less N than a stoichiometric face has was priced at whichever end of the semiconductor's range of chemical potentials favours it least"], "electron_barrier_eV": 2.64, "hole_barrier_eV": 2.97, "hse06_band_gap_eV": 5.61, "interface_energy_J_per_m2": 1.12, "interface_energy_with_no_reservoir_J_per_m2": 1.26, "values_are": "means over the cells", "cells_without_a_result": 0, "barrier_standard_error_eV": 0.19, "barrier_standard_error_is": "from the 0.27 eV by which such a contact's cells usually scatter", "chemical_potentials_against_the_elements_eV": {"Al": -1.63, "N": -1.63, "Zr": -0.23, "Ni": -0.47}, "cells": [{"contact_face": "(112)", "contact_strains_percent": [1.8, -5.7], "area_angstrom2": 46.3, "formula": "Al60N60Ni10Zr20", "electron_barrier_eV": 2.56, "hole_barrier_eV": 3.04, "interface_energy_J_per_m2": 1.13, "k_mesh": [6, 4, 1], "largest_force_eV_per_angstrom": 0.088, "relaxation_settled": true, "thickest_mixed_layer_angstrom": 0.0, "contact_atoms": 30, "contact_atoms_over_3.6_angstrom_from_the_semiconductors": 16, "structure_from_the_learned_potential": {"lattice_angstrom": [[0.0, 4.974, 0.0], [-9.318, 0.0, 0.0], [-4.624, -1.645, 39.166]], "species": ["Ni", "Ni", "Zr", "Zr", "Zr", "Zr", "Ni", "Ni", "Zr", "Zr", "Zr", "Al", "N", "Al", "N", "Al", "N", "N", "Al", "N", "Al", "N", "Al", "Al", "Al", "N", "N", "N", "Al", "N", "N", "Al", "Al", "N", "Al", "N", "N", "N", "Al", "Al", "Al", "Al", "N", "Al", "N", "Al", "N", "Al", "N", "Al", "N", "Al", "N", "Al", "N", "Al", "N", "Al", "N", "Al", "N", "Al", "N", "Al", "N", "Al", "N", "Al", "N", "Al", "N", "Al", "N", "Al", "N", "Al", "N", "Al", "N", "Al", "N", "Al", "N", "Al", "N", "Al", "N", "Al", "N", "Al", "N", "Al", "N", "Al", "N", "Al", "N", "Al", "N", "Al", "N", "Al", "Al", "Al", "N", "N", "N", "N", "Al", "Al", "Al", "N", "N", "Al", "N", "N", "N", "Al", "Al", "Al", "Al", "N", "N", "Al", "N", "N", "N", "Al", "Al", "N", "Al", "Zr", "Zr", "Zr", "Ni", "Ni", "Zr", "Zr", "Zr", "Zr", "Ni", "Ni", "Zr", "Zr", "Ni", "Ni", "Zr", "Zr", "Zr", "Zr"], "cartesian_positions_angstrom": [[-7.073, 3.695, -17.313], [-2.304, 3.67, -17.259], [-3.14, 1.084, -17.205], [-6.242, 1.107, -17.194], [-0.024, 2.521, -16.41], [-4.721, 3.395, -15.783], [-2.164, 2.525, -15.027], [-7.249, 2.763, -15.02], [-1.519, 0.099, -14.442], [-7.63, 0.259, -14.317], [-4.523, 0.781, -14.129], [-0.042, 2.478, -13.239], [-9.284, 0.555, -13.079], [-3.228, 3.137, -13.024], [-2.991, 0.074, -12.968], [-6.195, 2.636, -12.964], [-6.19, 0.713, -12.888], [-0.011, 3.058, -11.365], [-9.314, 4.964, -11.271], [-6.217, 3.136, -11.176], [-6.213, 5.02, -11.145], [-3.12, 3.063, -11.15], [-3.085, 4.982, -11.104], [-1.532, 2.476, -10.345], [-7.8, 2.496, -10.343], [-7.796, 0.601, -10.322], [-1.513, 0.586, -10.319], [-4.652, 0.607, -10.279], [-4.666, 2.492, -10.273], [-7.781, 3.084, -8.555], [-1.54, 3.077, -8.554], [-7.778, 4.984, -8.513], [-1.536, 4.977, -8.506], [-4.664, 3.087, -8.506], [-4.66, 4.982, -8.477], [-3.094, 0.597, -7.625], [-6.224, 0.6, -7.624], [-9.316, 0.599, -7.617], [-3.096, 2.497, -7.623], [-9.318, 2.494, -7.622], [-6.226, 2.499, -7.621], [-6.215, 0.014, -5.819], [-6.216, 3.089, -5.836], [-3.103, 0.013, -5.819], [-3.103, 3.087, -5.838], [0.001, 0.013, -5.818], [-0.0, 3.088, -5.837], [-7.765, 2.501, -4.931], [-7.765, 0.602, -4.931], [-4.659, 2.501, -4.931], [-4.659, 0.602, -4.931], [-1.553, 2.501, -4.931], [-1.553, 0.602, -4.931], [-4.659, 0.014, -3.138], [-4.659, 3.089, -3.138], [-1.553, 0.014, -3.138], [-1.553, 3.089, -3.138], [-7.765, 0.014, -3.138], [-7.765, 3.089, -3.138], [-6.212, 2.501, -2.242], [-6.212, 0.602, -2.242], [-3.106, 2.501, -2.242], [-3.106, 0.602, -2.242], [0.0, 2.501, -2.242], [0.0, 0.602, -2.242], [-3.106, 0.014, -0.448], [-3.106, 3.089, -0.448], [0.0, 0.014, -0.448], [0.0, 3.089, -0.448], [-6.212, 0.014, -0.448], [-6.212, 3.089, -0.448], [-4.659, 2.501, 0.448], [-4.659, 0.602, 0.448], [-1.553, 2.501, 0.448], [-1.553, 0.602, 0.448], [-7.765, 2.501, 0.448], [-7.765, 0.602, 0.448], [-1.553, 0.014, 2.242], [-1.553, 3.089, 2.242], [-7.765, 0.014, 2.242], [-7.765, 3.089, 2.242], [-4.659, 0.014, 2.242], [-4.659, 3.089, 2.242], [-3.106, 2.501, 3.138], [-3.106, 0.602, 3.138], [0.0, 2.501, 3.138], [0.0, 0.602, 3.138], [-6.212, 2.501, 3.138], [-6.212, 0.602, 3.138], [0.0, 0.014, 4.931], [0.0, 3.089, 4.931], [-6.212, 0.014, 4.931], [-6.212, 3.089, 4.931], [-3.106, 0.014, 4.931], [-3.106, 3.089, 4.931], [-1.556, 2.501, 5.82], [-1.557, 0.602, 5.836], [-7.761, 2.501, 5.82], [-7.762, 0.602, 5.836], [-4.659, 2.502, 5.82], [-4.659, 0.604, 5.838], [-7.75, 4.984, 7.62], [-1.565, 4.984, 7.62], [-4.658, 4.988, 7.623], [-4.658, 3.092, 7.619], [-1.563, 3.086, 7.624], [-7.752, 3.086, 7.624], [-9.317, 0.596, 8.503], [0.001, 2.491, 8.478], [-3.119, 2.502, 8.513], [-6.196, 2.502, 8.513], [-3.118, 0.601, 8.554], [-6.199, 0.601, 8.554], [-9.316, 4.96, 10.261], [-9.315, 3.07, 10.28], [-3.13, 3.092, 10.322], [-6.182, 3.092, 10.322], [-3.134, 4.987, 10.343], [-6.18, 4.988, 10.344], [-1.564, 2.477, 11.139], [-7.749, 2.478, 11.139], [-1.541, 0.587, 11.182], [-7.774, 0.587, 11.183], [-4.656, 2.542, 11.279], [-4.657, 0.64, 11.35], [-1.563, 3.061, 12.906], [-7.748, 3.062, 12.906], [-1.469, 4.94, 12.948], [-7.847, 4.942, 12.949], [-4.656, 3.202, 13.079], [-4.652, 0.191, 13.235], [-9.317, 2.272, 14.045], [-6.27, 2.965, 14.398], [-3.045, 2.963, 14.399], [-2.501, 0.546, 14.966], [-6.81, 0.545, 14.968], [-9.313, 4.656, 15.769], [-4.657, 0.617, 16.337], [-1.533, 2.03, 17.161], [-7.777, 2.03, 17.166], [-2.389, 4.416, 17.206], [-6.923, 4.418, 17.212], [-4.655, 3.14, 18.025], [-9.318, 4.505, 18.775], [-6.981, 3.227, 19.557], [-2.329, 3.238, 19.552], [-6.179, 0.741, 19.562], [-3.13, 0.744, 19.556], [-9.314, 1.954, 20.353], [-4.659, 3.321, 21.08]]}, "structure_relaxed_in_r2scan": {"lattice_angstrom": [[0.0, 4.974, 0.0], [-9.318, 0.0, 0.0], [-4.636, -1.584, 39.134]], "species": ["Ni", "Ni", "Zr", "Zr", "Zr", "Zr", "Ni", "Ni", "Zr", "Zr", "Zr", "Al", "N", "Al", "N", "Al", "N", "N", "Al", "N", "Al", "N", "Al", "Al", "Al", "N", "N", "N", "Al", "N", "N", "Al", "Al", "N", "Al", "N", "N", "N", "Al", "Al", "Al", "Al", "N", "Al", "N", "Al", "N", "Al", "N", "Al", "N", "Al", "N", "Al", "N", "Al", "N", "Al", "N", "Al", "N", "Al", "N", "Al", "N", "Al", "N", "Al", "N", "Al", "N", "Al", "N", "Al", "N", "Al", "N", "Al", "N", "Al", "N", "Al", "N", "Al", "N", "Al", "N", "Al", "N", "Al", "N", "Al", "N", "Al", "N", "Al", "N", "Al", "N", "Al", "N", "Al", "Al", "Al", "N", "N", "N", "N", "Al", "Al", "Al", "N", "N", "Al", "N", "N", "N", "Al", "Al", "Al", "Al", "N", "N", "Al", "N", "N", "N", "Al", "Al", "N", "Al", "Zr", "Zr", "Zr", "Ni", "Ni", "Zr", "Zr", "Zr", "Zr", "Ni", "Ni", "Zr", "Zr", "Ni", "Ni", "Zr", "Zr", "Zr", "Zr"], "cartesian_positions_angstrom": [[-7.086, 3.702, -17.305], [-2.277, 3.672, -17.278], [-3.154, 1.084, -17.194], [-6.22, 1.105, -17.168], [-0.018, 2.545, -16.407], [-4.712, 3.419, -15.764], [-2.18, 2.549, -15.032], [-7.268, 2.821, -15.005], [-1.512, 0.12, -14.46], [-7.611, 0.287, -14.308], [-4.512, 0.808, -14.168], [-0.023, 2.517, -13.26], [-9.29, 0.574, -13.076], [-3.197, 3.143, -13.027], [-3.012, 0.077, -12.955], [-6.2, 2.652, -12.97], [-6.177, 0.737, -12.864], [-0.008, 3.072, -11.352], [-9.314, 4.975, -11.286], [-6.216, 3.146, -11.168], [-6.209, 5.026, -11.153], [-3.118, 3.065, -11.141], [-3.09, 4.984, -11.113], [-1.529, 2.484, -10.36], [-7.799, 2.506, -10.36], [-7.794, 0.612, -10.316], [-1.513, 0.594, -10.313], [-4.653, 0.613, -10.264], [-4.667, 2.498, -10.287], [-7.78, 3.09, -8.546], [-1.54, 3.082, -8.546], [-7.778, 4.991, -8.529], [-1.535, 4.982, -8.522], [-4.664, 3.091, -8.496], [-4.66, 4.986, -8.488], [-3.092, 0.599, -7.62], [-6.225, 0.603, -7.619], [-9.316, 0.602, -7.613], [-3.095, 2.5, -7.631], [-9.318, 2.499, -7.63], [-6.227, 2.503, -7.628], [-6.216, 0.014, -5.828], [-6.216, 3.089, -5.829], [-3.102, 0.013, -5.828], [-3.103, 3.088, -5.83], [0.0, 0.013, -5.828], [-0.0, 3.088, -5.83], [-7.765, 2.501, -4.931], [-7.765, 0.602, -4.931], [-4.659, 2.501, -4.931], [-4.659, 0.602, -4.931], [-1.553, 2.501, -4.931], [-1.553, 0.602, -4.931], [-4.659, 0.014, -3.138], [-4.659, 3.089, -3.138], [-1.553, 0.014, -3.138], [-1.553, 3.089, -3.138], [-7.765, 0.014, -3.138], [-7.765, 3.089, -3.138], [-6.212, 2.501, -2.242], [-6.212, 0.602, -2.242], [-3.106, 2.501, -2.242], [-3.106, 0.602, -2.242], [0.0, 2.501, -2.242], [0.0, 0.602, -2.242], [-3.106, 0.014, -0.448], [-3.106, 3.089, -0.448], [0.0, 0.014, -0.448], [0.0, 3.089, -0.448], [-6.212, 0.014, -0.448], [-6.212, 3.089, -0.448], [-4.659, 2.501, 0.448], [-4.659, 0.602, 0.448], [-1.553, 2.501, 0.448], [-1.553, 0.602, 0.448], [-7.765, 2.501, 0.448], [-7.765, 0.602, 0.448], [-1.553, 0.014, 2.242], [-1.553, 3.089, 2.242], [-7.765, 0.014, 2.242], [-7.765, 3.089, 2.242], [-4.659, 0.014, 2.242], [-4.659, 3.089, 2.242], [-3.106, 2.501, 3.138], [-3.106, 0.602, 3.138], [0.0, 2.501, 3.138], [0.0, 0.602, 3.138], [-6.212, 2.501, 3.138], [-6.212, 0.602, 3.138], [0.0, 0.014, 4.931], [0.0, 3.089, 4.931], [-6.212, 0.014, 4.931], [-6.212, 3.089, 4.931], [-3.106, 0.014, 4.931], [-3.106, 3.089, 4.931], [-1.557, 2.499, 5.828], [-1.556, 0.6, 5.83], [-7.761, 2.499, 5.828], [-7.761, 0.6, 5.83], [-4.659, 2.5, 5.829], [-4.659, 0.601, 5.832], [-7.751, 4.983, 7.628], [-1.566, 4.983, 7.628], [-4.658, 4.986, 7.632], [-4.658, 3.09, 7.615], [-1.564, 3.083, 7.618], [-7.752, 3.083, 7.618], [-9.317, 0.594, 8.494], [0.001, 2.49, 8.49], [-3.12, 2.5, 8.528], [-6.196, 2.5, 8.528], [-3.117, 0.599, 8.547], [-6.2, 0.599, 8.547], [-9.316, 4.96, 10.276], [-9.316, 3.07, 10.266], [-3.131, 3.09, 10.316], [-6.184, 3.09, 10.316], [-3.132, 4.985, 10.361], [-6.183, 4.985, 10.361], [-1.558, 2.474, 11.153], [-7.757, 2.474, 11.152], [-1.541, 0.584, 11.179], [-7.774, 0.584, 11.179], [-4.658, 2.534, 11.287], [-4.658, 0.634, 11.337], [-1.556, 3.07, 12.889], [-7.758, 3.071, 12.889], [-1.465, 4.948, 12.965], [-7.849, 4.948, 12.966], [-4.657, 3.191, 13.065], [-4.656, 0.182, 13.24], [-9.314, 2.273, 14.111], [-6.279, 2.961, 14.391], [-3.034, 2.96, 14.39], [-2.526, 0.527, 14.963], [-6.792, 0.527, 14.966], [-9.318, 4.67, 15.751], [-4.66, 0.621, 16.333], [-1.521, 2.083, 17.143], [-7.795, 2.088, 17.144], [-2.417, 4.471, 17.247], [-6.904, 4.476, 17.256], [-4.659, 3.155, 18.013], [-9.319, 4.585, 18.769], [-7.011, 3.284, 19.551], [-2.309, 3.292, 19.543], [-6.19, 0.803, 19.547], [-3.133, 0.798, 19.549], [-9.325, 2.005, 20.33], [-4.665, 3.409, 21.074]]}}, {"contact_face": "(110)", "contact_strains_percent": [2.4, -5.7], "area_angstrom2": 46.3, "formula": "Al49N50Ni12Zr24", "electron_barrier_eV": 2.72, "hole_barrier_eV": 2.89, "interface_energy_J_per_m2": 1.1, "rough_electron_barriers_at_the_semiconductors_upper_and_lower_faces_from_the_field_in_its_middle_eV": [2.82, 2.62], "k_mesh": [6, 4, 1], "largest_force_eV_per_angstrom": 0.03, "relaxation_settled": true, "thickest_mixed_layer_angstrom": 0.0, "contact_atoms": 36, "contact_atoms_over_3.6_angstrom_from_the_semiconductors": 22, "structure_from_the_learned_potential": {"lattice_angstrom": [[0.0, 4.974, 0.0], [-9.318, 0.0, 0.0], [-3.785, 1.172, 36.811]], "species": ["Zr", "Zr", "Ni", "Ni", "Ni", "Ni", "Zr", "Zr", "Zr", "Zr", "Zr", "Zr", "N", "N", "Al", "Al", "Al", "N", "N", "Al", "N", "N", "N", "N", "Al", "Al", "Al", "Al", "N", "Al", "N", "Al", "N", "Al", "N", "Al", "N", "Al", "N", "Al", "N", "Al", "N", "Al", "N", "Al", "N", "Al", "N", "Al", "N", "Al", "N", "Al", "N", "Al", "N", "Al", "N", "Al", "N", "Al", "N", "Al", "N", "Al", "N", "Al", "N", "Al", "N", "Al", "N", "Al", "N", "Al", "N", "Al", "N", "Al", "N", "Al", "N", "Al", "N", "Al", "N", "Al", "Al", "Al", "N", "N", "N", "N", "Al", "N", "N", "Al", "Al", "Al", "N", "Al", "Al", "N", "N", "N", "N", "N", "Al", "Al", "Al", "Zr", "Zr", "Ni", "Ni", "Ni", "Ni", "Zr", "Zr", "Zr", "Zr", "Zr", "Zr", "Zr", "Zr", "Ni", "Ni", "Ni", "Ni", "Zr", "Zr", "Zr", "Zr", "Zr", "Zr"], "cartesian_positions_angstrom": [[-0.948, 1.45, -14.285], [-5.263, 4.06, -14.264], [-7.766, 0.274, -13.699], [-5.377, 1.584, -13.434], [-0.873, 3.923, -13.393], [-3.115, 2.747, -13.129], [-7.777, 2.762, -12.885], [-3.106, 0.28, -12.012], [-6.375, 0.275, -11.405], [-9.156, 0.302, -11.41], [-1.517, 2.753, -10.672], [-4.699, 2.736, -10.671], [-1.62, 0.502, -10.394], [-4.589, 0.453, -10.392], [-7.764, 2.74, -10.19], [-1.572, 5.019, -8.55], [-4.641, 5.005, -8.546], [-1.552, 3.108, -8.556], [-4.661, 3.093, -8.555], [-7.765, 5.001, -8.508], [-7.765, 3.117, -8.375], [-0.019, 0.615, -7.644], [-6.193, 0.61, -7.642], [-3.106, 0.611, -7.64], [-3.105, 2.507, -7.641], [-0.024, 2.506, -7.595], [-6.19, 2.5, -7.593], [-6.209, 0.009, -5.815], [-6.203, 3.088, -5.826], [-3.106, 0.015, -5.822], [-3.106, 3.088, -5.856], [-0.003, 0.011, -5.816], [-0.01, 3.09, -5.827], [-7.765, 2.501, -4.931], [-7.765, 0.602, -4.931], [-4.659, 2.501, -4.931], [-4.659, 0.602, -4.931], [-1.553, 2.501, -4.931], [-1.553, 0.602, -4.931], [-4.659, 0.014, -3.138], [-4.659, 3.089, -3.138], [-1.553, 0.014, -3.138], [-1.553, 3.089, -3.138], [-7.765, 0.014, -3.138], [-7.765, 3.089, -3.138], [-6.212, 2.501, -2.242], [-6.212, 0.602, -2.242], [-3.106, 2.501, -2.242], [-3.106, 0.602, -2.242], [0.0, 2.501, -2.242], [0.0, 0.602, -2.242], [-3.106, 0.014, -0.448], [-3.106, 3.089, -0.448], [0.0, 0.014, -0.448], [0.0, 3.089, -0.448], [-6.212, 0.014, -0.448], [-6.212, 3.089, -0.448], [-4.659, 2.501, 0.448], [-4.659, 0.602, 0.448], [-1.553, 2.501, 0.448], [-1.553, 0.602, 0.448], [-7.765, 2.501, 0.448], [-7.765, 0.602, 0.448], [-1.553, 0.014, 2.242], [-1.553, 3.089, 2.242], [-7.765, 0.014, 2.242], [-7.765, 3.089, 2.242], [-4.659, 0.014, 2.242], [-4.659, 3.089, 2.242], [-3.106, 2.501, 3.138], [-3.106, 0.602, 3.138], [0.0, 2.501, 3.138], [0.0, 0.602, 3.138], [-6.212, 2.501, 3.138], [-6.212, 0.602, 3.138], [0.0, 0.014, 4.931], [0.0, 3.089, 4.931], [-6.212, 0.014, 4.931], [-6.212, 3.089, 4.931], [-3.106, 0.014, 4.931], [-3.106, 3.089, 4.931], [-1.557, 2.501, 5.818], [-1.558, 0.605, 5.818], [-7.76, 2.501, 5.819], [-7.761, 0.605, 5.819], [-4.658, 2.503, 5.845], [-4.659, 0.598, 5.856], [-1.574, 4.985, 7.583], [-7.743, 4.985, 7.586], [-4.658, 4.987, 7.65], [-1.561, 3.091, 7.624], [-7.753, 3.09, 7.625], [-4.656, 3.082, 7.669], [-0.004, 0.615, 8.426], [-9.315, 2.502, 8.481], [-6.228, 0.594, 8.547], [-3.086, 0.597, 8.552], [-3.093, 2.498, 8.553], [-6.22, 2.496, 8.555], [-0.002, 4.975, 10.135], [-9.312, 3.105, 10.286], [-3.052, 4.983, 10.337], [-6.263, 4.98, 10.336], [-3.07, 3.084, 10.391], [-6.232, 3.08, 10.392], [-4.659, 0.603, 11.136], [-7.86, 0.604, 11.186], [-1.463, 0.595, 11.234], [-4.651, 2.516, 11.284], [-1.492, 2.514, 11.301], [-7.807, 2.521, 11.318], [-9.242, 0.27, 12.868], [-4.61, 0.219, 13.177], [-9.244, 2.732, 13.668], [-2.234, 1.43, 13.688], [-6.953, 3.901, 13.735], [-4.591, 2.71, 13.811], [-2.202, 3.8, 14.681], [-6.954, 1.562, 14.719], [-0.698, 1.422, 16.15], [-8.44, 3.965, 16.156], [-3.74, 1.431, 16.19], [-5.382, 3.945, 16.218], [-6.907, 1.468, 17.751], [-2.226, 3.91, 17.743], [-9.22, 2.698, 18.563], [-4.572, 0.193, 18.563], [-6.902, 3.948, 18.584], [-2.234, 1.43, 18.605], [-9.201, 0.214, 19.435], [-4.592, 2.67, 19.443], [-7.649, 2.699, 20.998], [-3.101, 0.165, 20.918], [-1.37, 2.716, 20.919], [-6.139, 0.185, 20.997]]}, "structure_relaxed_in_r2scan": {"lattice_angstrom": [[0.0, 4.974, 0.0], [-9.318, 0.0, 0.0], [-3.812, 1.222, 36.772]], "species": ["Zr", "Zr", "Ni", "Ni", "Ni", "Ni", "Zr", "Zr", "Zr", "Zr", "Zr", "Zr", "N", "N", "Al", "Al", "Al", "N", "N", "Al", "N", "N", "N", "N", "Al", "Al", "Al", "Al", "N", "Al", "N", "Al", "N", "Al", "N", "Al", "N", "Al", "N", "Al", "N", "Al", "N", "Al", "N", "Al", "N", "Al", "N", "Al", "N", "Al", "N", "Al", "N", "Al", "N", "Al", "N", "Al", "N", "Al", "N", "Al", "N", "Al", "N", "Al", "N", "Al", "N", "Al", "N", "Al", "N", "Al", "N", "Al", "N", "Al", "N", "Al", "N", "Al", "N", "Al", "N", "Al", "Al", "Al", "N", "N", "N", "N", "Al", "N", "N", "Al", "Al", "Al", "N", "Al", "Al", "N", "N", "N", "N", "N", "Al", "Al", "Al", "Zr", "Zr", "Ni", "Ni", "Ni", "Ni", "Zr", "Zr", "Zr", "Zr", "Zr", "Zr", "Zr", "Zr", "Ni", "Ni", "Ni", "Ni", "Zr", "Zr", "Zr", "Zr", "Zr", "Zr"], "cartesian_positions_angstrom": [[-0.955, 1.452, -14.301], [-5.248, 4.071, -14.277], [-7.768, 0.295, -13.71], [-5.369, 1.605, -13.45], [-0.874, 3.943, -13.396], [-3.109, 2.784, -13.2], [-7.78, 2.79, -12.909], [-3.109, 0.333, -11.967], [-6.353, 0.336, -11.395], [-9.175, 0.331, -11.377], [-1.555, 2.809, -10.698], [-4.664, 2.83, -10.693], [-1.612, 0.461, -10.368], [-4.607, 0.429, -10.365], [-7.758, 2.78, -10.203], [-1.571, 5.009, -8.533], [-4.642, 5.005, -8.528], [-1.562, 3.104, -8.547], [-4.651, 3.099, -8.542], [-7.764, 5.013, -8.52], [-7.764, 3.119, -8.373], [-0.018, 0.616, -7.631], [-6.195, 0.614, -7.628], [-3.106, 0.615, -7.623], [-3.105, 2.504, -7.643], [-0.027, 2.507, -7.61], [-6.185, 2.505, -7.606], [-6.21, 0.012, -5.827], [-6.203, 3.091, -5.816], [-3.106, 0.015, -5.829], [-3.106, 3.089, -5.84], [-0.002, 0.013, -5.829], [-0.01, 3.091, -5.818], [-7.765, 2.501, -4.931], [-7.765, 0.602, -4.931], [-4.659, 2.501, -4.931], [-4.659, 0.602, -4.931], [-1.553, 2.501, -4.931], [-1.553, 0.602, -4.931], [-4.659, 0.014, -3.138], [-4.659, 3.089, -3.138], [-1.553, 0.014, -3.138], [-1.553, 3.089, -3.138], [-7.765, 0.014, -3.138], [-7.765, 3.089, -3.138], [-6.212, 2.501, -2.242], [-6.212, 0.602, -2.242], [-3.106, 2.501, -2.242], [-3.106, 0.602, -2.242], [0.0, 2.501, -2.242], [0.0, 0.602, -2.242], [-3.106, 0.014, -0.448], [-3.106, 3.089, -0.448], [0.0, 0.014, -0.448], [0.0, 3.089, -0.448], [-6.212, 0.014, -0.448], [-6.212, 3.089, -0.448], [-4.659, 2.501, 0.448], [-4.659, 0.602, 0.448], [-1.553, 2.501, 0.448], [-1.553, 0.602, 0.448], [-7.765, 2.501, 0.448], [-7.765, 0.602, 0.448], [-1.553, 0.014, 2.242], [-1.553, 3.089, 2.242], [-7.765, 0.014, 2.242], [-7.765, 3.089, 2.242], [-4.659, 0.014, 2.242], [-4.659, 3.089, 2.242], [-3.106, 2.501, 3.138], [-3.106, 0.602, 3.138], [0.0, 2.501, 3.138], [0.0, 0.602, 3.138], [-6.212, 2.501, 3.138], [-6.212, 0.602, 3.138], [0.0, 0.014, 4.931], [0.0, 3.089, 4.931], [-6.212, 0.014, 4.931], [-6.212, 3.089, 4.931], [-3.106, 0.014, 4.931], [-3.106, 3.089, 4.931], [-1.556, 2.5, 5.825], [-1.557, 0.604, 5.812], [-7.761, 2.501, 5.825], [-7.761, 0.604, 5.813], [-4.658, 2.503, 5.851], [-4.658, 0.598, 5.848], [-1.572, 4.986, 7.592], [-7.746, 4.987, 7.594], [-4.658, 4.99, 7.657], [-1.562, 3.092, 7.616], [-7.754, 3.092, 7.616], [-4.658, 3.085, 7.661], [-0.002, 0.616, 8.426], [-9.316, 2.504, 8.49], [-6.228, 0.6, 8.538], [-3.088, 0.601, 8.54], [-3.093, 2.501, 8.56], [-6.223, 2.5, 8.559], [-0.004, 4.978, 10.155], [-9.315, 3.108, 10.27], [-3.049, 4.989, 10.348], [-6.268, 4.992, 10.348], [-3.068, 3.092, 10.372], [-6.242, 3.094, 10.368], [-4.659, 0.618, 11.129], [-7.856, 0.614, 11.19], [-1.468, 0.604, 11.214], [-4.656, 2.535, 11.274], [-1.494, 2.524, 11.311], [-7.811, 2.53, 11.318], [-9.274, 0.318, 12.889], [-4.63, 0.258, 13.187], [-9.284, 2.795, 13.615], [-2.274, 1.468, 13.709], [-6.976, 3.98, 13.678], [-4.619, 2.766, 13.767], [-2.248, 3.849, 14.702], [-6.947, 1.665, 14.709], [-0.718, 1.48, 16.128], [-8.471, 4.071, 16.102], [-3.794, 1.502, 16.203], [-5.405, 4.035, 16.207], [-6.946, 1.55, 17.676], [-2.246, 3.967, 17.729], [-9.242, 2.761, 18.498], [-4.595, 0.249, 18.533], [-6.925, 4.014, 18.553], [-2.26, 1.488, 18.598], [-9.204, 0.272, 19.376], [-4.632, 2.716, 19.405], [-7.648, 2.719, 20.947], [-3.108, 0.198, 20.869], [-1.397, 2.772, 20.874], [-6.185, 0.259, 20.926]]}}], "notes_on_the_results": {"notes": ["the search could add or remove atoms at the chemical potentials given, as if from a reservoir, and the interface energy includes what that gained; had the two crystals been their only source, with pure elements left over, the same cells would give 1.26 J/m², or less if those elements reacted in turn"]}, "run_times": ["structure search with the learned potential PET-MAD, 4 runs (99 to 150 atoms): 344 to 938 s each on 16 vCPUs (AMD EPYC, Intel Xeon).", "r²SCAN relaxation in our DFT code, 2 runs (135 to 150 atoms): 239 to 256 s each on 16 vCPUs (AMD EPYC).", "r²SCAN single point in our DFT code (150 atoms): 908 s on 16 vCPUs (AMD EPYC).", "r²SCAN single point in our DFT code (135 atoms): 151 s on 16 vCPUs (AMD EPYC)."]}